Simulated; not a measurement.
{"series": "Ions by the loss of CO from M(EtCp)(CO), in the gas", "what_changes": "the central atom, M", "about": "These values are gathered from the members' own records, and the series may have further members that aren't given here. A pair of members is compared in the methods that have both. The methods disagree on it if two put it in opposite orders, each by more than any stated margin, and it's otherwise too close to tell if one is within that margin. Signs are counted likewise. A percentage is null where the mean size is within the margin. Agreement between methods doesn't show that they're right.", "quantities": [{"quantity": "the threshold at 0 K of dissociative ionisation, in eV", "methods_and_checks": ["A threshold is the least energy that an electron has to bring for the parts at rest, with no barrier or resonance calculated, and a negative one means that the step gives out energy. Single points in PySCF, in a triple-zeta basis with diffuse functions (quadruple zeta for CCSD(T)), on ωB97X-D3(BJ) structures, with a shared spin–orbit shift and, unless the value is vertical, zero-point energy. A member may never have been made. Each ion has the lowest form that any start reached. Other isomers weren't searched for, and may lie lower. The check that follows covers only the members that are marked as within it. On 16 measured thresholds of dissociative ionisation (of halomethanes, three hydrides and three carbonyls), ωB97M-V is off by a mean of 0.25 eV (2.1%), which passes the limit of 3% that was set beforehand, as do its trends."], "members": [{"member": "e⁻ + Mo(EtCp)(CO) → Mo(EtCp)⁺ (rearranged) + CO + 2 e⁻", "note": "Mo(EtCp)⁺ has 1 new Mo–C contact at a bonding distance (2.55 Å). So this value isn't comparable with an intact ion's. ωB97M-V lies 0.34 eV outside the other functionals' range for this value, so the main value is unsure. In smaller compounds of transition metals where it did so, CCSD(T) usually lay towards the others. In the reference determinant of B2GP-PLYP-D3(BJ), Mo(EtCp)(CO) is a mixture of spins (⟨S²⟩ is 0.92, against 0.75 for a pure doublet), which makes B2GP-PLYP-D3(BJ) less sure.", "ωB97M-V": 7.65, "PBE0-D3(BJ)": 7.99, "r²SCAN-D4": 8.15, "B2GP-PLYP-D3(BJ)": 8.01}, {"member": "e⁻ + Ru(EtCp)(CO) → Ru(EtCp)⁺ + CO + 2 e⁻", "ωB97M-V": 7.74, "PBE0-D3(BJ)": 8.07, "r²SCAN-D4": 8.36, "B2GP-PLYP-D3(BJ)": 7.93}, {"member": "e⁻ + Rh(EtCp)(CO) → Rh(EtCp)⁺ + CO + 2 e⁻", "note": "The triplet of Rh(EtCp)(CO) lies too close to its singlet to be sure of its spin.", "ωB97M-V": 8.07, "PBE0-D3(BJ)": 8.36, "r²SCAN-D4": 8.6, "B2GP-PLYP-D3(BJ)": 8.55}, {"member": "e⁻ + Ir(EtCp)(CO) → Ir(EtCp)⁺ + CO + 2 e⁻", "note": "The singlet of Ir(EtCp)(CO) lies too close to its triplet to be sure of its spin.", "ωB97M-V": 8.97, "PBE0-D3(BJ)": 9.37, "r²SCAN-D4": 9.69, "B2GP-PLYP-D3(BJ)": 9.25}], "agreement": {"margin": 0.05, "all methods": {"on_each_member's_sign": {"agree": 4, "disagree": 0}, "on_each_pair's_order": {"agree": 5, "disagree": 1}}, "PBE0-D3(BJ) against ωB97M-V": {"on_each_member's_sign": {"agree": 4, "disagree": 0}, "on_each_pair's_order": {"agree": 6, "disagree": 0}, "mean_difference": 0.34, "mean_absolute_difference_as_percent_of_the_mean_size": 4.2, "mean_absolute_difference_in_changes_between_members_as_percent_of_their_mean_size": 7.9}, "r²SCAN-D4 against ωB97M-V": {"on_each_member's_sign": {"agree": 4, "disagree": 0}, "on_each_pair's_order": {"agree": 6, "disagree": 0}, "mean_difference": 0.592, "mean_absolute_difference_as_percent_of_the_mean_size": 7.3, "mean_absolute_difference_in_changes_between_members_as_percent_of_their_mean_size": 17.5}, "B2GP-PLYP-D3(BJ) against ωB97M-V": {"on_each_member's_sign": {"agree": 4, "disagree": 0}, "on_each_pair's_order": {"agree": 5, "disagree": 1}, "mean_difference": 0.327, "mean_absolute_difference_as_percent_of_the_mean_size": 4.0, "mean_absolute_difference_in_changes_between_members_as_percent_of_their_mean_size": 22.1}}}, {"quantity": "the threshold at 0 K of dissociative attachment, with the electron on what remains, in eV", "methods_and_checks": ["A threshold is the least energy that an electron has to bring for the parts at rest, with no barrier or resonance calculated, and a negative one means that the step gives out energy. Single points in PySCF, in a triple-zeta basis with diffuse functions (quadruple zeta for CCSD(T)), on ωB97X-D3(BJ) structures, with a shared spin–orbit shift and, unless the value is vertical, zero-point energy. A member may never have been made. Each ion has the lowest form that any start reached. Other isomers weren't searched for, and may lie lower. Thresholds of attachment aren't checked against measurements."], "members": [{"member": "e⁻ + Mo(EtCp)(CO) → Mo(EtCp)⁻ + CO", "note": "In the reference determinant of B2GP-PLYP-D3(BJ), Mo(EtCp)(CO) is a mixture of spins (⟨S²⟩ is 0.92, against 0.75 for a pure doublet), which makes B2GP-PLYP-D3(BJ) less sure.", "ωB97M-V": 1.2, "PBE0-D3(BJ)": 1.49, "r²SCAN-D4": 1.42, "B2GP-PLYP-D3(BJ)": 1.69}, {"member": "e⁻ + Ru(EtCp)(CO) → Ru(EtCp)⁻ + CO", "note": "The methods disagree on the spin of Ru(EtCp)⁻: the quintet is lower in ωB97M-V, by up to 0.06 eV. The relaxed Ru(EtCp)⁻ is taken as the triplet in every method.", "ωB97M-V": 1.84, "PBE0-D3(BJ)": 2.05, "r²SCAN-D4": 2.19, "B2GP-PLYP-D3(BJ)": 2.04}, {"member": "e⁻ + Rh(EtCp)(CO) → Rh(EtCp)⁻ + CO", "note": "The triplet of Rh(EtCp)(CO) lies too close to its singlet to be sure of its spin.", "ωB97M-V": 1.27, "PBE0-D3(BJ)": 1.49, "r²SCAN-D4": 1.64, "B2GP-PLYP-D3(BJ)": 1.8}, {"member": "e⁻ + Ir(EtCp)(CO) → Ir(EtCp)⁻ + CO", "note": "The singlet of Ir(EtCp)(CO) lies too close to its triplet to be sure of its spin.", "ωB97M-V": 1.72, "PBE0-D3(BJ)": 2.07, "r²SCAN-D4": 2.15, "B2GP-PLYP-D3(BJ)": 2.02}], "agreement": {"margin": 0.05, "all methods": {"on_each_member's_sign": {"agree": 4, "disagree": 0}, "on_each_pair's_order": {"agree": 4, "disagree": 0, "too_close_to_tell": 2}}, "PBE0-D3(BJ) against ωB97M-V": {"on_each_member's_sign": {"agree": 4, "disagree": 0}, "on_each_pair's_order": {"agree": 4, "disagree": 0, "too_close_to_tell": 2}, "mean_difference": 0.267, "mean_absolute_difference_as_percent_of_the_mean_size": 17.7, "mean_absolute_difference_in_changes_between_members_as_percent_of_their_mean_size": 20.7}, "r²SCAN-D4 against ωB97M-V": {"on_each_member's_sign": {"agree": 4, "disagree": 0}, "on_each_pair's_order": {"agree": 5, "disagree": 0, "too_close_to_tell": 1}, "mean_difference": 0.342, "mean_absolute_difference_as_percent_of_the_mean_size": 22.7, "mean_absolute_difference_in_changes_between_members_as_percent_of_their_mean_size": 27.4}, "B2GP-PLYP-D3(BJ) against ωB97M-V": {"on_each_member's_sign": {"agree": 4, "disagree": 0}, "on_each_pair's_order": {"agree": 5, "disagree": 0, "too_close_to_tell": 1}, "mean_difference": 0.38, "mean_absolute_difference_as_percent_of_the_mean_size": 25.2, "mean_absolute_difference_in_changes_between_members_as_percent_of_their_mean_size": 49.8}}}]}